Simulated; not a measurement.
{"formula": "BaCu2P2S6", "space_group": "P-1", "property": "Seebeck coefficient against doping and temperature", "of": {"carriers": "holes"}, "method": {"name": "Boltzmann equation at a constant relaxation time, on r²SCAN's bands with spin–orbit coupling", "program": "The DFT code and BoltzTraP2 26.3.1", "known_error": "In our only tests with gaps over 1 eV in r²SCAN, on three oxides and TiCoSb, whose gaps reach 2.2 eV, it fell short of all 14 measured coefficients, typically by a third."}, "notes": ["BoltzTraP2 interpolated the bands from 568 k-points that symmetry leaves distinct, and misses further points near the edges by about 1 meV.", "Each mass is that of one parabolic band with as many holes and the same conductivity or Seebeck coefficient.", "The values without an axis are for grains of all orientations side by side. In so low a symmetry the axes are the conductivity's principal ones, which are found anew at each doping and temperature.", "While one sign of carrier conducts, the coefficient depends on how the relaxation time changes with energy, and not on its length. The second set of values has scattering in proportion to the density of states, which in doped crystals missed measurements by more, nearly always falling short, and sometimes had the wrong sign.", "The highest power factor is sought among the dopings of 10¹⁷ to 10²¹ per cm³ that give the coefficient the carriers' own sign, and leave the Fermi level within 0.5 eV of the gap.", "Doping only moves the Fermi level in the static crystal's bands, which is crude at 10²¹ per cm³. Phonon drag and polarons are left out, and whether the crystal can be so doped or so heated isn't calculated.", "The remaining notes are on the crystal's structure and ground state.", "r²SCAN puts Cu's and Ag's filled d levels too high, so such a compound's gap is typically 0.6 to 1.1 eV too narrow, and can close."], "structure": {"cell": {"a": 6.139, "b": 6.161, "c": 8.112, "alpha": 70.87, "beta": 80.43, "gamma": 62.43}, "sites": [["Ba", "1a", 0, 0, 0], ["Cu", "2i", 0.2182, 0.0914, 0.3797], ["P", "2i", 0.4997, 0.5032, 0.3581], ["S", "2i", 0.195, 0.8228, 0.6596], ["S", "2i", 0.1921, 0.4873, 0.3172], ["S", "2i", 0.4969, 0.8434, 0.2115]], "relaxed_in": "r²SCAN", "starting_structure": "a calculated one from the Alexandria database"}, "values": {"net_doping_per_cm3": [1e+18, 1e+19, 1e+20, 1e+21], "seebeck_coefficient_microvolt_per_K": {"300 K": [657, 460, 272, 105], "600 K": [740, 542, 344, 150], "900 K": [777, 579, 381, 184]}, "seebeck_coefficient_with_scattering_by_density_of_states_microvolt_per_K": {"300 K": [536, 339, 158, 62], "600 K": [666, 469, 274, 104], "900 K": [726, 528, 330, 143]}, "seebeck_coefficient_by_axis_microvolt_per_K": {"best conducting": {"300 K": [664, 467, 279, 110], "600 K": [742, 544, 346, 149], "900 K": [772, 573, 375, 175]}, "second": {"300 K": [677, 479, 287, 115], "600 K": [757, 559, 361, 168], "900 K": [803, 604, 406, 212]}, "third": {"300 K": [610, 413, 224, 54], "600 K": [696, 498, 301, 110], "900 K": [745, 547, 349, 156]}}, "conductivity_over_relaxation_time_1e18_per_ohm_m_s": {"300 K": [0.013, 0.13, 1.2, 9.6], "600 K": [0.0085, 0.085, 0.83, 7.0], "900 K": [0.0061, 0.061, 0.61, 5.3]}, "conductivity_over_relaxation_time_by_axis_1e18_per_ohm_m_s": {"best conducting": {"300 K": [0.023, 0.23, 2.2, 19], "600 K": [0.016, 0.16, 1.6, 14], "900 K": [0.011, 0.11, 1.1, 10]}, "second": {"300 K": [0.0084, 0.084, 0.82, 7.0], "600 K": [0.0063, 0.063, 0.62, 5.5], "900 K": [0.0051, 0.05, 0.5, 4.6]}, "third": {"300 K": [0.007, 0.069, 0.62, 3.3], "600 K": [0.0032, 0.031, 0.3, 2.1], "900 K": [0.0019, 0.019, 0.19, 1.5]}}, "fermi_level_below_the_valence_band_top_eV": {"300 K": [-0.12, -0.06, 0.0, 0.08], "600 K": [-0.33, -0.21, -0.09, 0.05], "900 K": [-0.55, -0.37, -0.19, 0.0]}, "conductivity_mass_in_electron_masses": {"300 K": [2.2, 2.2, 2.3, 2.9], "600 K": [3.3, 3.3, 3.4, 4.0], "900 K": [4.6, 4.6, 4.7, 5.3]}, "seebeck_mass_in_electron_masses": {"300 K": [3.6, 3.6, 3.8, 3.8], "600 K": [3.4, 3.4, 3.4, 3.1], "900 K": [3.0, 3.0, 3.0, 2.8]}, "highest_power_factor_over_relaxation_time_1e10_W_per_m_K2_s": {"300 K": 13, "600 K": 17, "900 K": 18}, "doping_at_that_power_factor_per_cm3": {"300 K": 5e+20, "600 K": 6e+20, "900 K": 9e+20}, "seebeck_coefficient_at_that_power_factor_microvolt_per_K": {"300 K": 160, "600 K": 189, "900 K": 194}, "gap_of_these_bands_eV": 2.04}, "ground_state": {"method": "r²SCAN", "program": "dft", "energy_above_hull_meV_per_atom": 77, "magnetic_order": "none"}, "notes_on_the_results": {"notes": ["The bands have a gap of 2.04 eV, against a gap of 2.05 eV without spin–orbit coupling.", "Within 0.3 eV of their top, the valence bands have maxima at the zone-boundary point k = (0.5, 0, 0) (one valley), at the zone-boundary point k = (0, 0.5, 0) (one valley, 0.04 eV lower), at the zone-boundary point k = (0, 0, 0.5) (one valley, 0.18 eV lower), at the zone-boundary point k = (0.5, 0, 0) (one valley, 0.21 eV lower) and further off at other points. Here k is in the reciprocal axes of the conventional cell. Valleys with a barrier of under 15 meV between them count as one."]}, "run_times": {"this_property": ["r²SCAN+SOC single point with band energies, 3 runs (11 atoms, 40 k-points): from 44 s (bands at 76 k-points) to 69 s (bands at 299 k-points) on 16 vCPUs (Intel Xeon), summing to 2.7 min.", "BoltzTraP2, band interpolation and Boltzmann transport (11 atoms, 12 bands, 568 irreducible k-points): 8 s on 4 vCPUs (AMD EPYC).", "BoltzTraP2, band interpolation and search for valleys (11 atoms, 12 bands, 568 irreducible k-points): 6 s on 4 vCPUs (AMD EPYC).", "Together these used 44 vCPU-minutes."]}}